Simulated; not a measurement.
{"formula": "C7H7N5O3", "space_group": "P-1", "property": "Bader charges", "method": {"name": "r²SCAN+rVV10, with Bader's analysis of the density", "program": "our DFT code", "known_error": "In our tests on over 100 crystals, our DFT code's and VASP's mean charges of an element differed by 0.01 e in the median, and by about 0.3 e at most, in perchlorates, where our DFT code's match a calculation with all the electrons."}, "notes": ["Sites are numbered by element in the order of the structure's list, and are given only where an element's atoms differ by 0.05 e or more.", "A Bader charge is not an oxidation state: in a salt it's usually smaller, and in an alloy it also counts how the atoms share the space.", "Our own script averages the atoms' charges, and gives any maximum of the density on a bond between two like atoms of a non-metal or metalloid to those atoms.", "The remaining notes are on the crystal's structure and ground state.", "In a crystal of molecules, the gap in r²SCAN+rVV10 was typically 35 to 45% narrower than by G₀W₀ in our tests."], "structure": {"cell": {"a": 6.7, "b": 7.584, "c": 7.89, "alpha": 93.72, "beta": 104.95, "gamma": 108.59}, "sites": [["C", "2i", 0.1497, 0.504, 0.2239], ["C", "2i", 0.1921, 0.3227, 0.1694], ["C", "2i", 0.2188, 0.0589, 0.3488], ["C", "2i", 0.2447, 0.3761, 0.475], ["C", "2i", 0.2639, 0.0327, 0.5309], ["C", "2i", 0.2949, 0.1779, 0.6625], ["C", "2i", 0.3147, 0.927, 0.7771], ["H", "2i", 0.0524, 0.226, 0.064], ["H", "2i", 0.1172, 0.4413, 0.7732], ["H", "2i", 0.2407, 0.6236, 0.1717], ["H", "2i", 0.2462, 0.6562, 0.4958], ["H", "2i", 0.3276, 0.8361, 0.8756], ["H", "2i", 0.3517, 0.1818, 0.94], ["H", "2i", 0.5072, 0.4556, 0.1958], ["O", "2i", 0.0783, 0.533, 0.8384], ["O", "2i", 0.1837, 0.947, 0.2159], ["O", "2i", 0.3793, 0.3545, 0.1122], ["N", "2i", 0.2165, 0.2433, 0.3357], ["N", "2i", 0.2295, 0.5337, 0.4161], ["N", "2i", 0.2755, 0.8758, 0.6061], ["N", "2i", 0.2848, 0.3516, 0.6435], ["N", "2i", 0.3288, 0.1089, 0.818]], "relaxed_in": "r²SCAN+rVV10", "starting_structure": "a measured one from the Crystallography Open Database"}, "values": {"mean_charges_e": {"C": 1.07, "H": 0.38, "O": -1.2, "N": -1.32}, "charges_of_unlike_sites_e": {"C1": 0.93, "C2": 0.89, "C3": 1.43, "C4": 1.69, "C5": 0.47, "C6": 0.99, "C7": 1.1, "H1": 0.13, "H2": 0.61, "H3": 0.09, "H4": 0.55, "H5": 0.15, "H6": 0.54, "H7": 0.62, "O1": -1.17, "O2": -1.23, "O3": -1.2, "N1": -1.26, "N2": -1.33, "N3": -1.28, "N4": -1.35, "N5": -1.37}, "mean_basin_volumes_Å3": {"C": 6.1, "H": 3.5, "O": 16.3, "N": 13.1}}, "ground_state": {"method": "r²SCAN+rVV10", "program": "our DFT code", "energy_above_hull_meV_per_atom": 154, "magnetic_order": "none"}, "notes_on_the_results": {"notes": ["The remaining notes are on the crystal's structure and ground state.", "Its volume ends 6% smaller than in the measured structure from which it began. The calculation leaves out thermal and zero-point expansion."]}, "run_times": {"this_property": ["Our DFT code, r²SCAN+rVV10 single point with Bader charges (44 atoms, 120 k-points): 29 s on 16 vCPUs (AMD EPYC)."]}}